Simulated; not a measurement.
{"formula": "Ca2ZnO3", "space_group": "Cmc2_1", "property": "point defect", "of": {"defect": "F on O's site", "site": ["O", "4a", 0, 0.3683, 0.051]}, "method": {"name": "HSE06 supercell at one k-point, with the atoms held where r²SCAN left them after a search in PBEsol, and corrected for its size", "program": "VASP 6.6.1, with our DFT code for the band gap and the permittivities, and pydefect 0.10.1 for the correction"}, "notes": ["Charges from +1 to −1 were calculated, in a supercell of 72 atoms whose images lie 9.7 Å apart. There, at one mean-value k-point, away from Γ, VASP relaxed twelve defect structures with PBEsol, and then, with r²SCAN, the best at each charge that the defect held. A relaxation stops, often at its first step in the second functional, once it is predicted to gain under 4 meV more in the first or 8 meV in the second, and that gain is counted. One that runs out of steps may have up to 50 meV left. The size correction (after Kumagai and Oba) uses a static permittivity of 7.1 to 13.7 by axis. Of two sites it is on the one that is lowest at a charge of +1, by 0.17 eV in PBEsol. Its other charges were started only there, and on another site its levels may differ.", "The remaining notes are on the crystal's structure and ground state.", "The gap in r²SCAN is typically 20 to 30% too narrow, by our tests."], "caution": "Some of these results are doubtful; see the notes after them.", "structure": {"cell": {"a": 11.246, "b": 6.483, "c": 4.83}, "sites": [["Ca", "8b", 0.1601, 0.1772, 0], ["Zn", "4a", 0, 0.3382, 0.4701], ["O", "4a", 0, 0.3683, 0.051], ["O", "8b", 0.1536, 0.1766, 0.5095]], "relaxed_in": "r²SCAN", "starting_structure": "a calculated one from the Alexandria database"}, "values": {"host_band_gap_eV": 4.07, "stable_charges": [1, -1], "transition_levels": [{"charges": "+1/-1", "above_valence_band_eV": 3.81, "below_conduction_band_eV": 0.26}]}, "ground_state": {"method": "r²SCAN", "program": "our DFT code", "energy_above_hull_meV_per_atom": 100, "magnetic_order": "none"}, "notes_on_the_results": {"notes": ["VASP then ran HSE06 on three of the defect's structures and on the perfect cell, with the atoms held. Those are the states that were stable in r²SCAN or might become so, and the hybrid hasn't tested any other charge. The valence-band top is the perfect cell's highest level, moved by r²SCAN's step from its k-point to the true top, and the gap of 4.1 eV is HSE06's by our DFT code.", "As the Fermi level rises through the gap, the defect's charge goes from +1 to −1. (+1/−1) lies 3.81 eV above the valence-band top and 0.26 eV below the conduction-band bottom. It takes more than one electron at once (negative U), and there the charge 0 lies 0.19 eV higher by a hydrogen-like estimate.", "Counting from the valence-band top, the study from r²SCAN's energies, in the same gap, has (+1/−1) at 3.67 eV.", "At a charge of +1, it has 2 Zn at 2.13 to 2.37 Å and 2 Ca at 2.23 Å, where O had 2 Zn at 1.94 to 2.03 Å and 2 Ca at 2.20 Å. At a charge of −1, it has 4 Ca at 2.24 to 2.57 Å, 2 Zn at 2.39 to 2.57 Å and 4 O at 2.56 to 2.64 Å, where O had 2 Zn at 1.94 to 2.03 Å and 2 Ca at 2.20 Å (of which 2 Zn are now 3.67 to 3.82 Å away), and lies 2.5 Å off the site.", "At a charge of −1 the extra electrons spread widely from each of the search's usual starting structures that settled in PBEsol, whose conduction band lies too low. So four distorted starting structures were relaxed again at a k-point where that band lies 0.98 eV higher. The lowest structure that kept those electrons localised was relaxed in r²SCAN at the usual k-point, and kept them there too.", "At a charge of −1 it has moved so far that it is really an interstitial beside a vacancy. Only the nearest neighbours are listed, so longer bonds may be left out.", "HSE06 often makes so wide a gap too narrow, by a few tenths of an eV or, in the widest, by over 2 eV, so levels may lie further from one edge or both than is given, and one just inside the true gap may be missed.", "Another form of this crystal is 2 meV per atom lower, so this one may be unstable to a distortion that this supercell can't hold."], "on_the_method": {"known_error": "Twenty donors' levels were 0.13 eV from measured ones on average, but the eight deeper than 0.1 eV were 0.3 off and the worst 1.2."}}, "run_times": {"this_property": ["Our DFT code, r²SCAN single point (12 atoms, 48 k-points): 9 s on 4 vCPUs (AMD EPYC).", "Our DFT code, HSE06 single point with band energies (12 atoms, 48 k-points, bands at 1 k-point): 50 s on 16 vCPUs (AMD EPYC).", "Our DFT code, r²SCAN single point with band energies (12 atoms, 150 k-points, bands at 4 k-points): 14 s on 4 vCPUs (AMD EPYC).", "Our DFT code, r²SCAN DFPT Γ-point phonons, permittivity and Born charges with their ground state (12 atoms, 48 k-points, further k-points of its own for the field's response): 32 s on 16 vCPUs (AMD EPYC).", "pydefect, finite-size charge corrections, 14 runs: 2 to 3 s each on 4 vCPUs (AMD EPYC), summing to 32 s.", "Its runs, timed or not, include those on the perfect crystal, and the semilocal search for the defect's structures."]}}